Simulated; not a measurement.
{"material": "amorphous SiO₂/largely crystalline HfO₂ with an oxide layer of 75% B and 25% Ti", "family": "dipole layers between amorphous silica and largely crystalline hafnia", "design": {"dopant": "B", "codopant": "Ti", "share": 25}, "added_cations_1e14_per_cm2": {"B": 5.44, "Ti": 1.81}, "method": "Learned potentials made this structure. NEP89 quenched the two films, and PET-MAD relaxed them, and then, with every mass set to 25 u, melted the middle of the stack at 5000 K, held it at 3200 K for 4.5 ps, cooled it to 1400 K in 9 ps and then to 100 K, and relaxed it. r²SCAN at 500 eV (PAW, Γ point, dipole correction) then relaxed it for up to 12 steps, towards 0.12 eV/Å. Atoms tagged 0 stayed where the potentials put them, and those tagged 2 moved as one body. The undoped stacks' and crystalline oxides' values were calculated beforehand in the DFT code, with the same PAW files. A threshold shift is the vacuum step of a blank, which is the same stack with a layer of HfO₂, less this stack's.", "check_against_measurements": "This method missed its check: for six elements, differences between mean shifts were 0.32 V off, where 0.25 was allowed and predicting no change gives 0.44. That supports a large change's direction, and not its size. The other quantities are unchecked. No measured shift was compared for B. Measured with Ti alone, in other stacks: about +0.25 V for 1 nm of its oxide (Maeng et al., Applied Physics Letters 96, 082905, 2010).", "limits": "There is no silicon channel, gate metal or fixed charge, and the layer was put at the interface by hand. The potentials have no explicit long-range electrostatics. PET-MAD's energies favour large dipoles more than r²SCAN's do, so it probably exaggerates differences between layers. The slab's free faces can set its gap. The melt's height is fixed by an assumed volume for each oxide, which the added thickness mostly repeats.", "note": "This is one small glass. Its step scatters from glass to glass by 0.6 to 1.2 V, depending on the layer, so only the mean of many is a prediction. A state's shares are as the DFT code divides it among the atoms, and another division would give other shares.", "zero_of_the_shifts": "The blank only adds HfO₂ to HfO₂, which should shift nothing, yet its vacuum step lies 0.26 ± 0.05 V from that of the stack with no layer, for an unknown cause. So the zero of these shifts is unsure by about that much, and those from the blank were mostly more negative than the measured ones. This layer's mean shift is negative from the blank and positive from the stack with no layer, so the calculation doesn't show which way it moves a threshold.", "threshold_shift_of_all_cells_V": {"mean": -0.088, "standard_error": 0.072, "cells": 128, "mean_from_the_stack_with_no_layer": 0.177}, "r2SCAN": {"vacuum_step_hafnia_less_silica_eV": -1.563, "slab_gap_eV": 3.077, "highest_filled_state_shares": {"Si": 0.01, "O": 0.93, "Hf": 0.06, "Ti": 0.0, "B": 0.0}, "lowest_empty_state_shares": {"Si": 0.0, "O": 0.18, "Hf": 0.02, "Ti": 0.79, "B": 0.01}, "threshold_shift_V": -0.221, "largest_force_left_eV_per_angstrom": 0.105, "dopants": {"B": {"effective_coordination_number": 2.95, "oxygen_bond_angstrom": 1.368, "share_of_its_oxygens_on_Si": 0.39, "share_of_its_oxygens_on_Hf": 0.5}, "Ti": {"effective_coordination_number": 3.92, "oxygen_bond_angstrom": 1.849, "share_of_its_oxygens_on_Si": 0.22, "share_of_its_oxygens_on_Hf": 0.56}}, "Si_O_Si_bridges": 42, "oxygens_on_one_Si": 12, "O_O_bonds": 0}, "structure_from_the_learned_potentials": {"cell_angstrom": [10.5, 10.5, 29.0], "elements": "Si Si Si O O Si O Si O O O O O Si O Si O Si O O O Si O O Si O O O O O Si Si Si O Si Si O Si O O O O Si O Si O O O O O Si Si O O O Si Si O O O Si O O Si O O O O O O O O O O Hf O Hf Hf Hf O O Hf O O O O O O Hf Hf O Hf Hf O O Hf Hf O O Hf Hf Hf O O O Hf O Hf O Hf Hf O O O O O Hf O O Hf O O O O O O O O O O Hf O O O O O Hf O O Hf O O O Hf O Ti O B O Ti O O O B B O O O B O O O O B B", "tags": "011111111000010101011101111100100011001111100111110000000001000010010111211122221121122112212122121221212111221211121122111121211211222121222221111111111111111111111", "positions_angstrom": [[6.223, 4.49, 6.661], [5.781, 3.326, 9.663], [8.38, 2.531, 10.862], [4.64, 2.464, 13.724], [9.047, 7.271, 13.077], [1.528, 5.666, 10.629], [1.152, 4.715, 9.417], [0.06, 7.036, 12.625], [0.245, 5.779, 11.605], [4.187, 0.811, 6.011], [7.568, 8.087, 6.113], [6.368, 3.982, 8.189], [7.666, 4.291, 5.914], [4.98, 6.967, 13.779], [9.73, 7.758, 7.594], [4.997, 0.866, 13.856], [4.166, 2.169, 8.205], [9.234, 0.798, 15.226], [9.373, 4.705, 7.848], [8.253, 0.111, 16.278], [4.407, 0.094, 12.542], [3.295, 9.429, 12.574], [4.89, 8.663, 6.466], [0.65, 5.23, 15.924], [7.624, 7.796, 12.574], [7.329, 7.207, 11.078], [6.192, 9.422, 10.419], [8.709, 2.482, 12.449], [3.679, 10.112, 8.304], [10.27, 10.38, 7.321], [7.26, 10.349, 9.564], [9.988, 9.17, 8.335], [6.169, 7.696, 6.922], [6.127, 0.39, 8.486], [6.144, 7.819, 10.136], [4.371, 5.581, 11.31], [9.416, 6.224, 5.564], [9.2, 7.764, 6.059], [9.627, 3.173, 10.066], [2.803, 5.253, 11.5], [3.967, 8.031, 13.095], [0.498, 8.31, 11.666], [1.533, 8.503, 10.397], [8.571, 9.499, 9.012], [10.389, 3.931, 8.86], [4.813, 7.001, 10.593], [8.0, 1.026, 10.397], [7.104, 3.449, 10.592], [1.992, 7.039, 9.936], [0.316, 0.924, 15.408], [9.216, 4.729, 6.218], [3.746, 9.859, 6.684], [6.428, 7.874, 8.545], [5.076, 3.48, 6.056], [2.205, 9.547, 6.144], [0.645, 10.102, 5.988], [0.906, 2.618, 6.319], [0.977, 9.071, 8.955], [0.717, 1.18, 5.516], [4.821, 4.448, 10.283], [3.995, 2.358, 6.585], [5.842, 6.102, 6.623], [2.51, 2.918, 6.193], [4.596, 0.791, 8.967], [5.136, 1.814, 10.21], [0.59, 2.769, 7.939], [10.373, 3.712, 5.642], [2.763, 9.351, 11.022], [10.183, 8.895, 5.293], [6.534, 7.352, 13.671], [6.614, 0.678, 13.851], [4.86, 5.57, 12.89], [9.74, 4.68, 21.885], [7.838, 6.069, 19.877], [8.155, 4.693, 18.31], [2.721, 5.989, 18.059], [0.991, 0.545, 22.178], [6.24, 8.454, 23.275], [2.736, 3.207, 23.277], [6.24, 9.928, 21.886], [2.6, 2.323, 15.598], [9.874, 2.064, 19.568], [6.239, 1.955, 21.692], [8.129, 8.617, 19.532], [4.346, 0.765, 20.006], [4.488, 1.911, 23.65], [0.99, 1.916, 23.65], [2.586, 3.402, 17.751], [6.238, 2.31, 19.6], [9.739, 3.209, 23.277], [2.741, 9.93, 21.891], [9.686, 7.399, 19.613], [6.236, 3.206, 23.277], [1.072, 6.242, 20.01], [0.99, 7.164, 23.651], [9.743, 8.458, 23.279], [4.434, 4.722, 18.14], [2.74, 1.958, 21.692], [4.714, 6.722, 15.346], [4.489, 0.544, 22.177], [4.487, 5.792, 22.17], [7.904, 10.34, 18.235], [6.243, 7.204, 21.688], [4.556, 6.029, 19.983], [7.985, 1.911, 23.648], [2.138, 0.109, 15.343], [5.472, 6.57, 17.628], [2.679, 2.05, 19.62], [7.99, 7.161, 23.644], [0.989, 5.797, 22.174], [6.269, 7.528, 19.453], [0.986, 4.358, 23.704], [6.124, 0.998, 18.107], [4.347, 3.308, 19.644], [6.316, 9.002, 18.047], [4.488, 4.352, 23.698], [0.979, 4.896, 18.227], [0.992, 3.446, 19.645], [9.746, 1.96, 21.694], [2.74, 8.456, 23.277], [4.592, 8.583, 19.817], [7.872, 0.84, 20.075], [2.398, 4.908, 14.358], [7.476, 9.388, 12.517], [7.988, 4.353, 23.7], [9.777, 6.014, 18.194], [9.742, 9.93, 21.89], [0.251, 8.596, 18.528], [4.553, 4.11, 16.188], [6.239, 4.678, 21.885], [2.938, 7.312, 19.618], [8.178, 3.264, 19.706], [4.491, 7.159, 23.644], [2.738, 7.207, 21.69], [9.75, 7.21, 21.691], [1.075, 0.892, 20.117], [7.988, 5.792, 22.173], [2.494, 9.122, 18.74], [2.736, 4.68, 21.888], [7.989, 0.542, 22.177], [4.492, 9.601, 23.702], [7.988, 9.602, 23.703], [0.992, 9.606, 23.707], [4.545, 9.966, 18.25], [9.838, 3.54, 17.59], [3.727, 3.688, 14.724], [3.015, 1.12, 17.626], [1.373, 9.047, 17.91], [1.495, 9.263, 16.598], [9.509, 4.192, 15.72], [4.217, 0.266, 15.142], [8.089, 4.99, 16.268], [6.295, 3.954, 18.263], [1.319, 5.632, 14.736], [9.0, 3.078, 13.615], [4.194, 8.469, 16.866], [0.889, 6.71, 13.99], [8.926, 0.084, 13.807], [4.808, 7.319, 16.591], [2.082, 9.806, 13.57], [8.814, 2.431, 14.894], [9.498, 4.313, 13.825], [9.696, 0.748, 18.236], [2.769, 2.299, 16.94], [7.646, 10.4, 13.397]]}, "structure_after_r2SCAN": {"cell_angstrom": [10.5, 10.5, 29.0], "elements": "Si Si Si O O Si O Si O O O O O Si O Si O Si O O O Si O O Si O O O O O Si Si Si O Si Si O Si O O O O Si O Si O O O O O Si Si O O O Si Si O O O Si O O Si O O O O O O O O O O Hf O Hf Hf Hf O O Hf O O O O O O Hf Hf O Hf Hf O O Hf Hf O O Hf Hf Hf O O O Hf O Hf O Hf Hf O O O O O Hf O O Hf O O O O O O O O O O Hf O O O O O Hf O O Hf O O O Hf O Ti O B O Ti O O O B B O O O B O O O O B B", "tags": "011111111000010101011101111100100011001111100111110000000001000010010111211122221121122112212122121221212111221211121122111121211211222121222221111111111111111111111", "positions_angstrom": [[6.223, 4.49, 6.661], [5.794, 3.331, 9.659], [8.395, 2.573, 10.852], [4.958, 2.65, 13.568], [9.154, 7.288, 13.066], [1.593, 5.732, 10.577], [1.14, 4.791, 9.374], [0.17, 7.146, 12.576], [0.318, 5.9, 11.546], [4.187, 0.811, 6.011], [7.568, 8.087, 6.113], [6.368, 3.982, 8.189], [7.666, 4.291, 5.914], [5.054, 7.17, 13.686], [9.73, 7.758, 7.594], [5.247, 1.039, 13.728], [4.166, 2.169, 8.205], [9.488, 1.023, 15.076], [9.373, 4.705, 7.848], [8.618, 0.188, 16.118], [4.592, 0.233, 12.46], [3.427, 9.622, 12.482], [4.89, 8.663, 6.466], [0.885, 5.457, 15.811], [7.784, 7.882, 12.492], [7.474, 7.258, 11.014], [6.238, 9.434, 10.446], [8.709, 2.63, 12.431], [3.679, 10.112, 8.304], [10.27, 10.38, 7.321], [7.277, 10.376, 9.566], [9.988, 9.17, 8.335], [6.169, 7.696, 6.922], [6.127, 0.39, 8.486], [6.227, 7.836, 10.135], [4.418, 5.611, 11.304], [9.416, 6.224, 5.564], [9.2, 7.764, 6.059], [9.665, 3.184, 10.077], [2.849, 5.274, 11.47], [4.029, 8.174, 12.953], [0.589, 8.432, 11.642], [1.623, 8.59, 10.376], [8.571, 9.499, 9.012], [10.389, 3.931, 8.86], [4.916, 7.011, 10.622], [8.021, 1.066, 10.385], [7.125, 3.484, 10.566], [2.127, 7.12, 9.956], [0.553, 1.345, 15.175], [9.216, 4.729, 6.218], [3.746, 9.859, 6.684], [6.428, 7.874, 8.545], [5.076, 3.48, 6.056], [2.205, 9.547, 6.144], [0.645, 10.102, 5.988], [0.906, 2.618, 6.319], [0.977, 9.071, 8.955], [0.717, 1.18, 5.516], [4.853, 4.456, 10.306], [3.995, 2.358, 6.585], [5.842, 6.102, 6.623], [2.51, 2.918, 6.193], [4.596, 0.791, 8.967], [5.149, 1.825, 10.201], [0.59, 2.769, 7.939], [10.373, 3.712, 5.642], [2.841, 9.505, 10.949], [10.183, 8.895, 5.293], [6.602, 7.525, 13.523], [6.843, 0.734, 13.722], [4.904, 5.669, 12.918], [10.011, 5.21, 21.676], [8.104, 6.565, 19.682], [8.409, 5.173, 18.14], [2.999, 6.431, 17.857], [1.262, 1.076, 21.97], [6.511, 8.984, 23.066], [3.007, 3.737, 23.069], [6.511, 10.458, 21.677], [2.909, 2.679, 15.373], [10.125, 2.586, 19.345], [6.511, 2.485, 21.484], [8.364, 9.093, 19.367], [4.644, 1.28, 19.796], [4.759, 2.441, 23.442], [1.261, 2.446, 23.442], [2.857, 3.849, 17.494], [6.505, 2.78, 19.386], [10.011, 3.739, 23.069], [3.012, 10.46, 21.683], [9.94, 7.876, 19.41], [6.508, 3.736, 23.068], [1.335, 6.781, 19.787], [1.261, 7.694, 23.442], [10.014, 8.988, 23.071], [4.704, 5.154, 17.887], [3.011, 2.488, 21.483], [4.789, 7.096, 15.263], [4.761, 1.074, 21.968], [4.759, 6.322, 21.962], [8.184, 10.762, 18.07], [6.514, 7.734, 21.48], [4.832, 6.529, 19.776], [8.257, 2.441, 23.44], [2.381, 0.514, 15.198], [5.768, 7.0, 17.437], [2.936, 2.549, 19.408], [8.262, 7.691, 23.435], [1.26, 6.327, 21.966], [6.512, 8.014, 19.262], [1.257, 4.888, 23.495], [6.434, 1.461, 17.893], [4.606, 3.806, 19.412], [6.552, 9.464, 17.837], [4.76, 4.882, 23.49], [1.248, 5.378, 18.022], [1.301, 3.965, 19.459], [10.017, 2.49, 21.485], [3.012, 8.986, 23.069], [4.856, 9.084, 19.635], [8.16, 1.342, 19.878], [2.666, 5.168, 14.294], [7.812, 9.475, 12.407], [8.259, 4.883, 23.491], [10.04, 6.498, 17.98], [10.013, 10.46, 21.682], [0.422, 9.211, 18.423], [4.892, 4.438, 15.946], [6.51, 5.208, 21.677], [3.217, 7.798, 19.402], [8.422, 3.785, 19.56], [4.762, 7.689, 23.435], [3.01, 7.737, 21.482], [10.022, 7.74, 21.483], [1.324, 1.41, 19.89], [8.26, 6.322, 21.964], [2.704, 9.633, 18.643], [3.008, 5.21, 21.68], [8.261, 1.072, 21.969], [4.763, 10.131, 23.494], [8.26, 10.132, 23.494], [1.263, 10.136, 23.499], [4.804, 10.444, 18.058], [10.079, 3.97, 17.524], [4.104, 4.02, 14.466], [3.279, 1.568, 17.443], [1.58, 9.593, 17.824], [1.706, 9.757, 16.502], [9.76, 4.372, 15.606], [4.471, 0.524, 15.054], [8.39, 5.284, 16.06], [6.568, 4.409, 18.054], [1.561, 5.844, 14.634], [9.141, 3.213, 13.557], [4.352, 8.838, 16.823], [1.086, 6.894, 13.886], [9.194, 0.304, 13.653], [4.995, 7.725, 16.478], [2.268, 10.078, 13.499], [8.896, 2.616, 14.848], [9.827, 4.365, 13.713], [9.891, 1.327, 17.962], [3.052, 2.727, 16.712], [7.921, 10.516, 13.272]]}, "run_times": ["melt and quench of 2 cells with the learned potential PET-MAD, 64 runs (165 atoms): 2,406 to 5,073 s each on 4 vCPUs (AMD EPYC, Intel Xeon).", "r²SCAN relaxation, 128 runs (165 atoms): 118 to 1,093 s each on 16 vCPUs (AMD EPYC, Intel Xeon).", "HSE06 single point, 4 runs (165 atoms): 463 to 652 s each on 16 vCPUs (AMD EPYC, Intel Xeon)."]}